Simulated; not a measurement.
{"formula": "AuSn5As4", "space_group": "I4/mmm", "property": "plasma frequency and Fermi velocity", "method": {"name": "r²SCAN", "program": "The DFT code and BoltzTraP2 26.3.1", "known_error": "In our tests on 28 metals, its plasma frequencies missed the measured ones by 13% in the median and were mostly too high, most of all in the magnets Fe and FeSn, at 1.7 and 2.6 times the measured."}, "notes": ["BoltzTraP2 interpolated the bands from 1380 irreducible k-points. The sums over the Fermi surface are at 300 K, without spin–orbit coupling. The plasma frequency is Drude's, unscreened. All electrons are taken to have one mean free path λ, which isn't calculated. Correlations that make electrons heavier are left out."], "values": {"plasma_frequency_eV": 6.98, "rms_fermi_velocity_1e5_m_per_s": 10.7, "resistivity_times_mean_free_path_1e-16_ohm_m2": 11.5, "lowest_plasma_frequency_eV": 4.88, "highest_plasma_frequency_eV": 7.82, "resistivity_times_mean_free_path_along_best_axis_1e-16_ohm_m2": 9.41, "resistivity_times_mean_free_path_along_worst_axis_1e-16_ohm_m2": 20.5}, "structure": {"cell": {"a": 4.053, "c": 28.767}, "sites": [["Au", "2a", 0, 0, 0], ["Sn", "2b", 0, 0, 0.5], ["Sn", "4e", 0, 0, 0.0996], ["Sn", "4e", 0, 0, 0.3002], ["As", "4e", 0, 0, 0.1991], ["As", "4e", 0, 0, 0.3988]], "relaxed_in": "r²SCAN", "starting_structure": "a calculated one from the Alexandria database"}, "ground_state": {"method": "r²SCAN", "program": "dft", "energy_above_hull_meV_per_atom": 37, "magnetic_order": "none"}, "notes_on_the_results": {"notes": ["The plasma frequency is 7.82 eV in the ab plane and 4.88 along c, with a root mean square of 6.98. On their own k-mesh, these sums have 0.38 states per eV and atom at the Fermi level.", "The resistivity times λ is 9.41 × 10⁻¹⁶ Ω m² in the ab plane and 20.5 along c, with a harmonic mean of 11.5."]}, "run_times": {"this_property": ["r²SCAN single point with band energies (10 atoms, 200 k-points, bands at 45 k-points): 19 s on 4 vCPUs (AMD EPYC).", "r²SCAN single point with band energies, 8 runs (10 atoms, 200 k-points): from 9 s (bands at 106 k-points) to 41 s (bands at 1,380 k-points) on 16 vCPUs (AMD EPYC), summing to 3.1 min.", "BoltzTraP2, band interpolation and Boltzmann transport, 5 runs (10 atoms, 7 bands): from 11 s (45 irreducible k-points) to 23 s (1,380 irreducible k-points) on 4 vCPUs (AMD EPYC), summing to 71 s.", "Together these used 55 vCPU-minutes."]}}